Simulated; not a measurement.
{"formula": "Sr2Ni2GeN", "space_group": "Immm", "property": "optical response and colour of a metal", "method": {"name": "r²SCAN", "program": "dft", "known_error": "In our tests on 21 metals, its reflectance near 633 nm missed the measured one by 4 percentage points in the median, but by 19 to 28 in copper, TiN and AuAl₂, and in an earlier test by 38 in VN."}, "notes": ["The spectrum is that of independent particles, without local fields or spin–orbit coupling. The free electrons' damping isn't calculated, but taken as 0.1 eV. The transitions between bands are smeared by 0.1 eV, and their lifetimes, which would smooth peaks and dips, are left out.", "A reflectance is a flat surface's at normal incidence, and the colour is that of its mirror reflection in daylight. They and ε are means over polarisations. The film is free-standing and has that mean ε, and the sunlight is AM1.5G. The sphere is far smaller than the wavelength, and a value for a range is a mean over photon energy.", "These are the figures of the magnetic order that is given, and can change much with that order. The plasma energy and colour can be far off if the moments are false.", "The lowest plasmon is taken as the first energy at which ε₁ rises through zero with an ε₂ under 2, or under 5 if that zero is sharp. The strongest peak of energy loss can lie far higher. Over 8 eV ε₁ often grazes zero, so the plasmon can be many eV wide, and another zero could have counted. Its energy hasn't been tested against measurement."], "caution": "The crystal's structure or ground state is in some doubt; see the notes after the results.", "values": {"unscreened_plasma_energy_of_free_electrons_eV": 3.41, "least_unscreened_plasma_energy_over_polarisations_eV": 1.11, "polarisation_of_plasmon_and_onset": "along a", "lowest_plasmon_eV": 12.57, "interband_onset_eV": null, "reflectance_percent": {"450 nm": 42, "550 nm": 53, "633 nm": 49, "650 nm": 48}, "permittivity_at_633_nm": {"ε1": 3.2, "ε2": 13}, "interband_ε2": {"0.5 eV": 16, "0.75 eV": 14, "1 eV": 14, "1.25 eV": 12, "1.5 eV": 12, "2 eV": 14, "3 eV": 5.3, "5 eV": 4.3}, "colour_CIELAB": {"L*": 77, "a*": -7, "b*": 9, "C*": 11}, "sunlight_absorbed_by_an_opaque_piece_percent": 51, "daylight_through_a_10_nm_film_percent": 38, "width_of_hyperbolic_range_eV": 0.41, "absorption_of_a_small_sphere_in_water_um2_per_um3": {"400 to 700 nm": 28, "700 to 1350 nm": 4.8}, "mean_interband_ε2_from_800_to_2500_nm": 14}, "structure": {"cell": {"a": 4.017, "b": 6.123, "c": 9.337}, "sites": [["Sr", "4i", 0, 0, 0.316], ["Ni", "4g", 0, 0.2064, 0], ["Ge", "2b", 0, 0.5, 0.5], ["N", "2d", 0.5, 0, 0.5]], "relaxed_in": "r²SCAN", "starting_structure": "a calculated one, made by putting other elements into a structure from the Materials Project or the Crystallography Open Database and relaxing it with the learned potential PET-OMat"}, "ground_state": {"method": "r²SCAN", "program": "dft", "energy_above_hull_meV_per_atom": 6, "magnetic_order": "ferromagnetic", "kind_of_order_is_decided_in_this_method": false}, "notes_on_the_results": {"notes": ["The free electrons' plasma energy is 3.41 eV (5.0 along a, 3.0 along b and 1.1 along c). The plasmon is given for light polarised along a, where the crystal conducts best. That polarisation's ε₁ first rises through zero at 2.90 eV, but with an ε₂ of 3.9 that is too damped to count as a plasmon. With such a loss a zero counts only if its width is under a fifth of its energy, and this one's width is 1.28 eV. The lowest zero that is sharp, or has little loss, is the plasmon at 12.57 eV.", "Up to 8 eV, the mean ε₂ of the transitions between bands has a local peak of 5.3 at 5.4 eV. For light polarised along a, the ε₂ of the transitions between bands is already over 1 at 0.3 eV, the lowest energy that is looked at, so no onset is given. A clear window, in which it stays under 1 just above the plasmon, is looked for only where the plasmon lies under 5 eV.", "At 633 nm, by axis, ε is −5.2 + 7.3i along a, 3.1 + 27i along b and 12 + 4.4i along c. Depending on the polarisation, it reflects 57% along a, 57% along b and 32% along c, a contrast of 25 points.", "Between 0.5 and 5 eV, a small sphere of it in water absorbs with its most prominent peak at 3.60 eV, where its cross-section for each volume is 49 μm² per μm³ and ε is −0.13 + 3.5i for the polarisation that absorbs most. The sphere's plasmon needs ε₁ near −3.5 and a small ε₂.", "From 1.43 eV to 1.84 eV the crystal is hyperbolic: ε₁ is negative for one polarisation and positive for another, and in both larger in size than ε₂. The loss matters least at 1.64 eV, where ε is −12 + 8.6i along a, 6.1 + 22i along b and 10 + 3.0i along c. Its lower end is set by the negative ε₁, and just beyond it ε is −16 + 16i along a. Its upper end is set by the negative ε₁, and just beyond it ε is −6.9 + 6.9i along a. The next widest such range is from 0.46 to 0.79 eV.", "The remaining notes are on the crystal's structure and ground state.", "The magnetic order is undecided, since the lowest states are too close to rank with confidence. DFT often gives a metal weak moments that the real one lacks, so this one's may not be real."]}, "run_times": {"this_property": ["r²SCAN single point with independent-particle optics (6 atoms, 768 k-points, 384-point k-mesh for the optics, 93 bands, k·p interpolation between the k-points, spin-polarised): 2.4 min on 4 vCPUs (AMD EPYC)."]}}